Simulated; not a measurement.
{"formula": "Si2ON2", "space_group": "Cmc2_1", "property": "a dopant's or impurity's charge states, levels and formation energy", "of": {"defect": "Se on O's site"}, "series": ["Guests on O's site in Si2ON2 (Cmc2_1)", "Se on O's site in different crystals"], "results": {"r²SCAN": {"method": {"name": "r²SCAN supercell at one k-point, searched from several starting structures in PBEsol, corrected for its size, and set against HSE06's band edges, with the energies of the states that are stable or nearly so from a larger supercell of 160 atoms", "program": "VASP 6.6.1 for the supercells and the alignment of the band edges, and our DFT code for the host's permittivities, gap in HSE06 and competing phases, with our own scripts for the search, the relaxations and the size correction", "known_error": "As it's run here, against 16 measured levels of s and p elements on a site (12 in Si or Ge), this method was 0.09 eV off on average, or 7% of the gap (34% at worst), where guessing mid-gap is 31% off. That passed our mark. It gave no value for 2 more. The tests of the method as it's run here weren't blind: the calculation, and our rules for which values count, were refined after results on those cases had been seen, though nothing was fitted to them. Formation energies were checked only for 8 interstitial 3d metals in Si, and were 0.43 eV (16%) from measured ones on average, and mostly too low.", "formation_energies": "They are VASP's, all lowered by 0.11 eV, which is our DFT code's difference from it on single points at a charge of 0, each with its own elements. That is because VASP's PAW files here are lighter."}, "values": {"host_band_gap_in_HSE06_eV": 6.62, "stable_charges": [1, 0], "further_charges_may_be_stable": true, "transition_levels": [{"charges": "+1/0", "above_valence_band_eV": 0.82, "below_conduction_band_eV": 5.8}], "formation_energy_with_fermi_level_at_valence_band_top_eV": {"+2": 0.32, "+1": 0.31, "0": 1.13}, "formation_energy_with_fermi_level_in_mid_gap_eV": 1.13, "growth_for_these_energies": {"favours_the_defect": "most", "chemical_potentials_from_elements_at_0_K_eV": {"Se": -0.77, "O": -4.66}, "in_equilibrium_with": ["solid SiSe₂ from the Materials Project", "solid Si₃N₄ from the Materials Project"]}, "unpaired_electrons": {"+1": 1, "0": 0}}, "bader_charges": {"method": "Bader's partition of r²SCAN's density in our DFT code, on VASP's structures and spins, in units of e. They are usually much smaller than formal charges.", "by_the_cell's_charge": {"+1": {"guest": -0.83, "atom_that_it_replaces": -1.7, "nearest_neighbours": [{"element": "Si", "count": 2, "mean_charge": 3.1, "in_the_perfect_crystal": 3.26}]}, "0": {"guest": -1.35, "atom_that_it_replaces": -1.7, "nearest_neighbours": [{"element": "Si", "count": 2, "mean_charge": 3.08, "in_the_perfect_crystal": 3.26}]}, "−2": {"guest": -1.21, "atom_that_it_replaces": -1.7, "nearest_neighbours": [{"element": "Si", "count": 4, "mean_charge": 2.75, "in_the_perfect_crystal": 3.26}, {"element": "O", "count": 1, "mean_charge": -1.72, "in_the_perfect_crystal": -1.7}, {"element": "N", "count": 4, "mean_charge": -2.41, "in_the_perfect_crystal": -2.41}]}}}, "second_code": {"method": "Our DFT code repeated the stable states in r²SCAN as single points on VASP's structures and spins, with its own PAW files and its own energies of the elements. It then searched each for a lower electronic state, with the spin free and the atoms held. The structures, the band edges, any change in a larger supercell and any hydrogen-like estimate are taken from the first calculation, so those aren't checked.", "levels_above_valence_band": {"(+1/0)": {"VASP_eV": 0.82, "dft_eV": 0.83, "difference_as_percent_of_the_gap": 0.1}}, "formation_energy_from_the_elements_in_mid_gap": {"VASP_eV": 5.13, "dft_eV": 5.02, "difference_as_percent": -2.2}, "search_by_charge": {"+1": "It found no state more than 0.05 eV lower.", "0": "It found no state more than 0.05 eV lower.", "−2": "It found no state more than 0.05 eV lower."}}, "g0w0": {"method": "Our DFT code ran G₀W₀ from r²SCAN, without spin–orbit coupling, on the host's own cell, with a k-mesh of 3×3×3, and on the defect's closed shells, with the supercell's 80 sites and one k-point. A closed shell's quasiparticle gives the level with the atoms held, and our own code corrects that for the cell's size, taking its charge as a point. VASP's energy of the relaxation that follows is added where an electron leaves, and subtracted where one arrives. A level that takes several electrons at once is the mean of its steps. These levels weren't converged in the cell's size or checked against measurements, and a d or f level can depend strongly on the functional from which G₀W₀ starts.", "host's_gap_eV": 7.62, "levels": {"(+1/0)": {"r²SCAN's_level_as_percent_of_HSE06's_gap": 12, "G₀W₀'s_level_above_its_valence_band_eV": 1.12, "as_percent_of_its_gap": 15, "steps": [{"from_charge": 0, "to_charge": 1, "G₀W₀'s_level_with_the_atoms_held_eV": 0.62, "r²SCAN's_relaxation_energy_eV": 0.53, "change_in_a_larger_supercell_eV": -0.04}]}}}}, "HSE06": {"method": {"name": "HSE06 supercell at one k-point, with the atoms relaxed from where r²SCAN left them after a search in PBEsol, and corrected for its size, with r²SCAN's changes of energy in a larger supercell of 160 atoms", "program": "Our DFT code, after the semilocal runs in VASP 6.6.1, with our own scripts for the search, the relaxations and the size correction", "known_error": "As it's run here, against 18 measured levels of s and p elements on a site (13 in Si or Ge), this method was 0.08 eV off on average, or 9% of the gap (36% at worst), and mostly too high, where guessing mid-gap is 32% off. That passed our mark. The tests of the method as it's run here weren't blind: the calculation, and our rules for which values count, were refined after results on those cases had been seen, though nothing was fitted to them."}, "values": {"host_band_gap_eV": 6.6, "stable_charges": null, "transition_levels": [{"charges": "+1/0", "above_valence_band_eV": 0.66, "below_conduction_band_eV": 5.94}, {"charges": "0/-2", "above_valence_band_eV": null, "below_conduction_band_eV": null}]}}, "DD-RSH-CAM": {"method": {"name": "DD-RSH-CAM supercell at one k-point, with the atoms relaxed from where r²SCAN left them after a search in PBEsol, and corrected for its size, with r²SCAN's changes of energy in a larger supercell of 160 atoms", "program": "Our DFT code, after the semilocal runs in VASP 6.6.1, with our own scripts for the search, the relaxations and the size correction", "known_error": "As it's run here, against 16 measured levels of s and p elements on a site (13 in Si or Ge), this method was 0.10 eV off on average, or 10% of the gap (42% at worst), and mostly too high, where guessing mid-gap is 31% off. That passed our mark. It gave no value for 2 more. The tests of the method as it's run here weren't blind: the calculation, and our rules for which values count, were refined after results on those cases had been seen, though nothing was fitted to them."}, "values": {"host_band_gap_eV": 8.13, "stable_charges": null, "transition_levels": [{"charges": "+2/+1", "above_valence_band_eV": 0.74, "below_conduction_band_eV": 7.38}, {"charges": "+1/0", "above_valence_band_eV": 1.59, "below_conduction_band_eV": 6.53}, {"charges": "0/-2", "above_valence_band_eV": null, "below_conduction_band_eV": null}, {"charges": "-2/-3", "above_valence_band_eV": null, "below_conduction_band_eV": null}], "capture_of_a_carrier": {"charge_before": 1, "captures": "electron", "zero_phonon_line_eV": 6.53, "relaxation_energy_eV": 1.06, "mean_phonon_energy_meV": 68, "huang_rhys_factor": null, "classical_barrier_to_nonradiative_capture_eV": 7.04, "emission_peak_if_radiative_eV": 5.47, "emission_width_at_300_K_eV": 0.68}}}}, "formation_energy_from_the_elements_in_mid_gap": {"about": "The guest comes from its element at 0 K, and any atom that it replaces returns to its own, so no compound limits their chemical potentials. The Fermi level is in the middle of HSE06's gap, and each method has its own lowest charge there. The elements have r²SCAN's structures and magnetic orders in each method, but for weak moments and moves worth under 0.05 eV, and any change that r²SCAN found in a larger supercell is added in each. Unless it's noted otherwise, the r²SCAN and rev-vdW-DF2 values are VASP's, shifted by our DFT code's difference from it on single points in r²SCAN. The HSE06 value comes from the same code and supercells as its levels, with no dispersion forces. The rev-vdW-DF2 value comes from single points in VASP on r²SCAN's structures and spins, at each charge within 0.5 eV of the lowest in r²SCAN. HSE06's and rev-vdW-DF2's formation energies haven't been checked against measurements.", "r²SCAN": {"program": "VASP, shifted towards our DFT code", "charge": 0, "energy_eV": 5.02}, "HSE06": {"program": "our DFT code", "charge": 0, "energy_eV": 4.95, "by_charge_with_fermi_level_at_valence_band_top_eV": {"+1": 4.29, "0": 4.95}}, "rev-vdW-DF2": {"program": "VASP, shifted towards our DFT code", "charge": 0, "energy_eV": 4.87}, "agreement": {"on_the_sign": "they agree", "spread_eV": 0.15, "spread_as_percent_of_the_mean_size": 3}}, "explaining_quantities": {"about": "These are for the first supercell, and the charges that came out stable, except those whose energy is only an estimate. Each functional relaxes from the last one's structure, and stops once it's predicted to gain under 8 meV more (16 in r²SCAN, after its first step), so distances may be a few hundredths of an Å off its own minimum, or still the last one's. One k-point can split bonds that should be equal, by as much as 6% for a soft centre in a narrow gap, and so a splitting of that size doesn't show a real distortion. A guest's move off its site may be false too. Orbitals are Kohn–Sham ones at the supercell's one k-point, which misses the band edges, and count from that functional's own valence-band top with no correction for the cell's charge, so they aren't transition levels. The nearest atoms needn't all be bonded.", "host_band_edges_on_r²SCAN's_structure_with_the_mean_potentials_aligned": {"r²SCAN": {"valence_band_top_eV": 0.0, "conduction_band_bottom_eV": 5.63}, "HSE06": {"valence_band_top_eV": -0.72, "conduction_band_bottom_eV": 5.9}}, "host_static_permittivity_in_r²SCAN_principal_values": [5.4, 6.1, 6.5], "r²SCAN": {"moments_and_shares": "within VASP's atomic spheres", "nearest_atoms_of_the_replaced_atom_Å": {"Si": [1.62, 1.63]}, "by_charge": {"+1": {"nearest_atoms_Å": {"Si": [2.27, 2.27]}, "guest_off_its_site_Å": 0.94, "largest_move_of_a_host_atom_Å": 0.34, "the_cell's_moment_μB": 1, "moment_on_the_guest_μB": 0.44, "highest_filled_orbital": {"eV": -0.17, "percent_on_the_guest": 2}, "lowest_empty_orbital": {"eV": 0.71, "percent_on_the_guest": 65}}, "0": {"nearest_atoms_Å": {"Si": [2.22, 2.22]}, "guest_off_its_site_Å": 0.9, "largest_move_of_a_host_atom_Å": 0.36, "the_cell's_moment_μB": 0, "highest_filled_orbital": {"eV": 0.49, "percent_on_the_guest": 67}, "lowest_empty_orbital": {"eV": 6.19, "percent_on_the_guest": 5}}, "-2": {"is_settled": false, "nearest_atoms_Å": {"Si": [2.42, 2.44, 2.9, 2.91], "O": [2.85], "N": [2.87, 2.87, 2.93, 2.93]}, "guest_off_its_site_Å": 1.76, "largest_move_of_a_host_atom_Å": 0.34, "the_cell's_moment_μB": 0, "highest_filled_orbital": {"eV": 2.85, "percent_on_the_guest": 50}, "lowest_empty_orbital": {"eV": 5.56, "percent_on_the_guest": 9}}}}, "HSE06": {"moments_and_shares": "Hirshfeld's and Voronoi's, in our DFT code", "nearest_atoms_of_the_replaced_atom_Å": {"Si": [1.62, 1.62]}, "by_charge": {"+1": {"is_settled": false, "nearest_atoms_Å": {"Si": [2.27, 2.27]}, "guest_off_its_site_Å": 0.94, "largest_move_of_a_host_atom_Å": 0.34, "the_cell's_moment_μB": 1, "moment_on_the_guest_μB": 0.69, "highest_filled_orbital": {"eV": -0.16, "percent_on_the_guest": 17}, "lowest_empty_orbital": {"eV": 1.61, "percent_on_the_guest": 66}}, "0": {"is_settled": false, "nearest_atoms_Å": {"Si": [2.2, 2.2]}, "guest_off_its_site_Å": 0.89, "largest_move_of_a_host_atom_Å": 0.35, "the_cell's_moment_μB": 0, "highest_filled_orbital": {"eV": 0.55, "percent_on_the_guest": 63}, "lowest_empty_orbital": {"eV": 7.1, "percent_on_the_guest": 19}}, "-2": {"is_settled": false, "nearest_atoms_Å": {"Si": [2.4, 2.41, 2.9, 2.91], "N": [2.86, 2.87, 2.92, 2.92], "O": [2.88]}, "guest_off_its_site_Å": 1.74, "largest_move_of_a_host_atom_Å": 0.35, "the_cell's_moment_μB": 0, "highest_filled_orbital": {"eV": 3.08, "percent_on_the_guest": 37}, "lowest_empty_orbital": {"eV": 6.41, "percent_on_the_guest": 10}}}}, "DD-RSH-CAM": {"moments_and_shares": "Hirshfeld's and Voronoi's, in our DFT code", "nearest_atoms_of_the_replaced_atom_Å": {"Si": [1.61, 1.61]}, "by_charge": {"+2": {"is_settled": false, "nearest_atoms_Å": {"N": [2.3, 2.37], "Si": [2.49, 2.55]}, "guest_off_its_site_Å": 1.28, "largest_move_of_a_host_atom_Å": 0.31, "the_cell's_moment_μB": 0, "highest_filled_orbital": {"eV": -0.02, "percent_on_the_guest": 60}, "lowest_empty_orbital": {"eV": 4.57, "percent_on_the_guest": 31}}, "+1": {"is_settled": false, "nearest_atoms_Å": {"Si": [2.28, 2.28]}, "guest_off_its_site_Å": 0.95, "largest_move_of_a_host_atom_Å": 0.38, "the_cell's_moment_μB": 1, "moment_on_the_guest_μB": 0.74, "highest_filled_orbital": {"eV": -0.11, "percent_on_the_guest": 19}, "lowest_empty_orbital": {"eV": 3.29, "percent_on_the_guest": 70}}, "0": {"is_settled": false, "nearest_atoms_Å": {"Si": [2.19, 2.19]}, "guest_off_its_site_Å": 0.9, "largest_move_of_a_host_atom_Å": 0.38, "the_cell's_moment_μB": 0, "highest_filled_orbital": {"eV": 0.75, "percent_on_the_guest": 67}, "lowest_empty_orbital": {"eV": 8.71, "percent_on_the_guest": 2}}, "-2": {"is_settled": false, "nearest_atoms_Å": {"Si": [2.4, 2.41, 2.92, 2.93], "N": [2.85, 2.86, 2.92, 2.93], "O": [2.9]}, "largest_move_of_a_host_atom_Å": 0.32, "the_cell's_moment_μB": 0, "highest_filled_orbital": {"eV": 3.57}, "lowest_empty_orbital": {"eV": 8.1, "percent_on_the_guest": 11}}, "-3": {"is_settled": false, "nearest_atoms_Å": {"Si": [2.45, 2.45, 2.77, 2.77], "O": [2.65], "N": [2.91, 2.91, 2.99, 2.99]}, "guest_off_its_site_Å": 2.14, "largest_move_of_a_host_atom_Å": 0.66, "the_cell's_moment_μB": 1, "moment_on_the_guest_μB": 0.05, "highest_filled_orbital": {"eV": 4.97, "percent_on_the_guest": 6}, "lowest_empty_orbital": {"eV": 7.83, "percent_on_the_guest": 6}}}}}, "structure": {"host": {"relaxed_in": "r²SCAN", "relaxed_by": "our DFT code", "cell": {"a": 8.885, "b": 5.501, "c": 4.856}, "sites": [["Si", "8b", 0.1768, 0.1507, 0], ["O", "4a", 0, 0.2111, 0.0515], ["N", "8b", 0.2182, 0.1241, 0.6551]], "starting_structure": "a measured one from the Crystallography Open Database"}, "defect_in_r²SCAN": {"supercell_vectors_Å": [[8.885, -5.501, 0.0], [-8.885, -5.501, 0.0], [0.0, -5.501, -9.712]], "the_16_nearest_atoms_from_the_guest_by_charge_Å": {"+1": [["Si", 1.91, -1.24, -0.03], ["Si", -1.91, -1.24, -0.03], ["N", 2.81, -0.01, 0.74], ["N", -2.81, -0.01, 0.74], ["N", 2.11, -1.41, -1.71], ["N", -2.11, -1.41, -1.71], ["O", 0.0, 2.23, -2.23], ["N", 2.53, 1.36, -1.69], ["N", -2.53, 1.36, -1.69], ["Si", 2.98, 1.55, -0.04], ["Si", -2.98, 1.55, -0.04], ["O", 0.0, 2.2, 2.6], ["N", -1.9, -2.75, 0.73], ["N", 1.9, -2.75, 0.73], ["N", 1.99, 2.72, 0.74], ["N", -1.99, 2.72, 0.74]], "0": [["Si", 1.82, -1.15, -0.54], ["Si", -1.82, -1.15, -0.54], ["N", 2.85, 0.03, 0.21], ["N", -2.85, 0.03, 0.2], ["O", 0.0, 2.34, 2.15], ["N", 1.91, -2.69, 0.21], ["N", -1.91, -2.69, 0.21], ["N", 2.07, -1.35, -2.22], ["N", -2.07, -1.34, -2.22], ["Si", 2.97, 1.59, -0.55], ["Si", -2.98, 1.59, -0.55], ["N", 1.98, 2.78, 0.23], ["N", -1.98, 2.78, 0.23], ["Si", 2.98, -0.08, 1.92], ["Si", -2.98, -0.08, 1.92], ["N", 2.01, -1.31, 2.64]], "-2, not settled": [["Si", -1.23, -1.08, -1.79], ["Si", 1.25, -1.09, -1.79], ["O", 0.01, 2.68, 0.95], ["N", -2.62, 0.03, -1.16], ["N", 2.62, 0.03, -1.17], ["Si", -2.85, -0.06, 0.55], ["Si", 2.86, -0.07, 0.55], ["N", -2.15, -1.36, 1.45], ["N", 2.16, -1.37, 1.45], ["N", -2.45, 1.45, 1.36], ["N", 2.46, 1.44, 1.36], ["Si", -1.58, 2.72, 0.62], ["Si", 1.59, 2.72, 0.62], ["O", 0.01, -3.07, 1.02], ["Si", -1.55, -2.77, 0.64], ["Si", 1.56, -2.77, 0.64]]}}}, "notes": {"on all the methods": ["Charges from +2 to −4 were calculated, in a supercell of 80 atoms whose images lie 10.4 Å apart. There, at one mean-value k-point, away from Γ, VASP relaxed 102 defect structures with PBEsol, and then, with r²SCAN, the best at each charge that the defect held. A relaxation stops, often at its first step in the second functional, once it is predicted to gain under 4 meV more in the first or 8 meV in the second (16 after its first step), and that gain is counted. One that runs out of steps may have up to 50 meV left. The size correction (after Kumagai and Oba) uses a static permittivity of 5.4 to 6.5 by axis. Of the structures in PBEsol, 64 began from random distortions, at charges of +2, +1, 0, −1, −2 and −3. Where PBEsol left other forms near the best there, the lowest few were relaxed in r²SCAN too. Last, ten in PBEsol began from the best structure of a nearby charge. That stage found no clearly lower state that is counted. Since the first supercell's size can decide between close structures, one more of them, at a charge of +1, was relaxed in r²SCAN in a larger one too. No clearly lower state came of that.", "An electron that might trap itself beside it wasn't sought.", "Only the nearest neighbours are listed, so longer bonds may be left out.", "Every value leaves out spin–orbit coupling, which in r²SCAN hardly changes the host's gap.", "The host was relaxed with its symmetry kept. On a coarser k-mesh that both codes took, VASP's gap with the supercell's PAW files differs from our DFT code's in HSE06 by +0.005 eV (+0.1%), and in DD-RSH-CAM by +0.015 eV (+0.2%).", "DD-RSH-CAM's share of exact exchange comes from the electronic permittivity in r²SCAN, and wasn't made self-consistent. Fitted to the screening in the random-phase approximation on r²SCAN's bands, its inverse range is 1.41 Å⁻¹.", "The search can still miss a lower structure. In 91 settled defects of a random sample, twelve further random starting structures at each charge that they held lowered the least energy at some Fermi level by over 0.1 eV in 11, in r²SCAN's first supercell. The median of those falls was 0.4 eV (17% of the gap), and the largest 1.9 eV. Counting unstable charges too, 27 of 424 states fell by over 0.1 eV. This record's values include no such further random structures.", "To scale any error here, 0.1 eV is 1.5% of this crystal's gap in HSE06. The tests and other runs of ours that the methods' notes cite mostly used earlier builds of the programs."], "on r²SCAN": ["Aligned by the mean electrostatic potential, HSE06's valence-band top lies 0.72 eV below r²SCAN's, and its conduction-band bottom 0.27 eV above r²SCAN's, whose gap is 5.63 eV with the supercell's settings. Unless it is said below, a deep level stays put while those edges move, so its depth changes by that edge's shift.", "With r²SCAN, VASP also relaxed the states that are stable or nearly so in a larger supercell, of 160 atoms whose images lie 13.2 Å apart, and corrected them likewise. That changed their energies by −0.06 eV at +2, 0.00 eV at +1, −0.04 eV at 0, −0.06 eV at −1, +0.01 eV at −2 and +0.04 eV at −3. The results include those changes, while the structures and the relaxation that follows a capture are the first cell's. Any other charge takes the change of the nearest one that was repeated. Counting from the valence-band top, the first cell alone gave (+1/0) at 0.86 eV; (0/−2) at 6.05 eV. Not all of that is settled.", "At a charge of 0, it has 2 Si at 2.22 Å, where O had 2 Si at 1.62 Å, and lies 0.9 Å off the site. At a charge of +1, with one unpaired electron and 62% of the atoms' spin on one Se, it has 2 Si at 2.27 Å, where O had 2 Si at 1.62 Å, and lies 0.9 Å off the site. At a charge of −2, it has 4 Si at 2.42 to 2.91 Å, 1 O at 2.85 Å and 4 N at 2.87 to 2.93 Å, where O had 2 Si at 1.62 Å and 2 N at 2.71 Å, and lies 1.8 Å off the site.", "At a charge of +2 it or the atoms near it can rearrange, but the best such structure that was found misses being stable by 0.02 eV where it comes nearest: it has 2 N at 2.36 to 2.39 Å and 2 Si at 2.48 Å, where O had 2 Si at 1.62 Å, and lies 1.2 Å off the site.", "The following capture's numbers are only for information, and aren't settled, since the energy of one of its two charges isn't. At a charge of −2 the defect can capture a hole from the valence-band top, which frees 5.68 eV. The atoms then move, by 8.6 amu^½ Å in mass-weighted distance, and give 1.80 eV to phonons, so the emission peaks at 3.88 eV. Of that relaxation, 0.22 eV is the correction for the cell's size, mostly for the ions' polarisation beyond it. The motion and its forces are only those within the cell. By the forces that set off that motion, the phonons' mean energy is 48 meV, and so the Huang–Rhys factor is 38. That makes the band 0.69 eV wide at half its height in the cold, and 0.81 eV at 300 K. The two states' parabolas cross 2.1 eV up, which is the classical barrier to capture without light. Any error in HSE06's gap passes into these energies. This capture is at the level (−1/−2), 5.68 eV above the valence-band top and 0.94 eV below the conduction-band bottom. That isn't among the levels above, since the state at a charge of −1 misses being stable by 0.40 eV where it comes nearest. In that state, with one unpaired electron and 65% of the atoms' spin on one Si and one Se, it has 2 Si at 2.22 to 2.38 Å, where O had 2 Si at 1.62 Å, and lies 1.2 Å off the site.", "At a charge of −2, but for the move of the conduction-band bottom to HSE06's, electrons are bound hardly more deeply than in the perfect crystal, if at all, and may lie on the host. So that charge isn't counted. Whether a charge more negative than 0 is stable isn't known, since that turns on an energy that this method can't give.", "These numbers aren't settled, and are only for information. With the Fermi level at the valence-band top, the formation energy came out at 7.61 eV at a charge of −1, 13.29 eV at −2, 20.15 eV at −3 and 27.51 eV at −4. Counted from the valence-band top, the runs put the level (0/−2) at 6.08 eV.", "N₂ and O₂ are taken as no richer than at 1000 K and 1 bar, and all else is at 0 K.", "The supercell's shape and volume were held, and the strain around this Se reaches its images, so the formation energies may be too high or too low.", "The size correction reaches 1.6 eV in the first supercell, so the energy at a charge of +2 is less sure. HSE06 often makes so wide a gap too narrow, by a few tenths of an eV or, in the widest, by over 2 eV, so levels may lie further from one edge or both than is given, and one just inside the true gap may be missed. The edges' error also passes into the formation energies of charged states, and of those with a shallow or localised carrier.", "The chemical potentials rest on energies at 0 K in r²SCAN, by our DFT code, of the elements, the host and any competing phases, each relaxed within its symmetry and searched for lower magnetic states in small cells. Those phases were picked from lists of known and predicted crystals by earlier calculations and learned potentials' estimates, so one may have been missed. Unmeasured cells that seem to be only the host with a little of the guest weren't counted.", "The formation energy depends only on the difference between the two chemical potentials, and other pairs may give the same.", "Between the charges 0 and −2 this Se's Bader charge changes by only 0.14 e, so the carriers that make that difference probably lie mostly on the host's atoms."], "on HSE06": ["Our DFT code then relaxed the perfect cell and seven of the defect's structures in HSE06, on the same lattice. The perfect cell's atoms hardly moved. The valence-band top and the gap of 6.60 eV are HSE06's by our DFT code for the crystal's own cell, whose atoms were relaxed likewise, but on a k-mesh and with its symmetry kept. That narrowed the gap by 0.02 eV.", "The study in r²SCAN has these doubts. At a charge of −2, but for the move of the conduction-band bottom to HSE06's, electrons are bound hardly more deeply than in the perfect crystal, if at all, and may lie on the host. So that charge isn't counted. Whether a charge more negative than 0 is stable isn't known, since that turns on an energy that this method can't give. The hybrid started only from its structures, so a level beside a charge of −2 isn't settled here either.", "At each structure's end our DFT code searched for a lower electronic state, with the net spin free. The atoms were held in that search, so it can miss a state that is lower only once they have moved. For the states that count it found none more than 0.03 eV lower.", "With r²SCAN, VASP also relaxed the states that are stable or nearly so in a larger supercell, of 160 atoms whose images lie 13.2 Å apart, and corrected them likewise. That changed their energies by −0.06 eV at +2, 0.00 eV at +1, −0.04 eV at 0, −0.06 eV at −1, +0.01 eV at −2 and +0.04 eV at −3. HSE06 wasn't run in that cell, and its energies at those charges are given the same changes. Any other charge takes the change of the nearest one that was repeated.", "As the Fermi level rises through the gap, the defect's charge seems to go from +1 to 0, then −2. (+1/0) lies 0.66 eV above the valence-band top and 5.94 eV below the conduction-band bottom. (0/−2) isn't settled, and came out 6.01 eV above the valence-band top and 0.59 eV below the conduction-band bottom. It takes more than one electron at once (negative U), and there the charge −1 lies 0.45 eV higher.", "Counting from the valence-band top, the study from r²SCAN's energies, in HSE06's gap of 6.62 eV on r²SCAN's structure, has (+1/0) at 0.82 eV; (0/−2) at 6.08 eV. Not all of that study's levels are settled.", "At a charge of 0, it has 2 Si at 2.20 Å, where O had 2 Si at 1.62 Å, and lies 0.9 Å off the site. At a charge of +1, with one unpaired electron and 69% of the atoms' spin on one Se, it has 2 Si at 2.27 Å, where O had 2 Si at 1.62 Å, and lies 0.9 Å off the site. At a charge of −2, it has 4 Si at 2.40 to 2.91 Å, 4 N at 2.86 to 2.92 Å and 1 O at 2.88 Å, where O had 2 Si at 1.62 Å and 2 N at 2.71 Å, and lies 1.7 Å off the site.", "At a charge of +2 it can rearrange, but the best such structure that was found misses being stable by 0.05 eV where it comes nearest: it has 2 N at 2.31 to 2.35 Å and 2 Si at 2.47 to 2.50 Å, where O had 2 Si at 1.62 Å, and lies 1.2 Å off the site.", "The defect's own relaxation in HSE06 gained 0.02 eV at +2, 0.01 eV at +1, 0.01 eV at 0, 0.02 eV at −1, 0.02 eV at −2, 0.01 eV at −3 and 0.02 eV at −4.", "The following capture's numbers are only for information, and aren't settled, since one of its two states isn't counted as stable. At a charge of −2 the defect can capture a hole from the valence-band top, which frees 5.56 eV. Of that relaxation, 0.22 eV is the correction for the cell's size, mostly for the ions' polarisation beyond it. The motion and its forces are only those within the cell. By the forces that set off that motion, the phonons' mean energy is 51 meV, and so the Huang–Rhys factor is 36. That makes the band 0.72 eV wide at half its height in the cold, and 0.83 eV at 300 K. The two states' parabolas cross 1.9 eV up, which is the classical barrier to capture without light. Any error in HSE06's gap passes into these energies. This capture is at the level (−1/−2), 5.56 eV above the valence-band top and 1.03 eV below the conduction-band bottom. That isn't among the levels above, since the state at a charge of −1 misses being stable by 0.45 eV where it comes nearest. In that state, with one unpaired electron and 56% of the atoms' spin on one Si and one Se, it has 2 Si at 2.20 to 2.36 Å, where O had 2 Si at 1.62 Å, and lies 1.2 Å off the site.", "HSE06 often makes so wide a gap too narrow, by a few tenths of an eV or, in the widest, by over 2 eV, so levels may lie further from one edge or both than is given, and one just inside the true gap may be missed."], "on DD-RSH-CAM": ["Our DFT code then relaxed the perfect cell and seven of the defect's structures in DD-RSH-CAM, on the same lattice. The perfect cell's atoms moved by up to 0.09 Å, which gained 0.27 eV, and the defect's structures were given the same moves beforehand. The valence-band top and the gap of 8.13 eV are DD-RSH-CAM's by our DFT code for the crystal's own cell, whose atoms were relaxed likewise, but on a k-mesh and with its symmetry kept. That narrowed the gap by 0.09 eV. DD-RSH-CAM's share of exact exchange falls from 100% at short range to 31% at long range, which is the inverse of the crystal's electronic permittivity, and is half way between at 0.3 Å.", "The study in r²SCAN has these doubts. At a charge of −2, but for the move of the conduction-band bottom to HSE06's, electrons are bound hardly more deeply than in the perfect crystal, if at all, and may lie on the host. So that charge isn't counted. Whether a charge more negative than 0 is stable isn't known, since that turns on an energy that this method can't give. The hybrid started only from its structures, so a level beside a charge of −2 isn't settled here either.", "At each structure's end our DFT code searched for a lower electronic state, with the net spin free. The atoms were held in that search, so it can miss a state that is lower only once they have moved. For the states that count it found none more than 0.03 eV lower.", "With r²SCAN, VASP also relaxed the states that are stable or nearly so in a larger supercell, of 160 atoms whose images lie 13.2 Å apart, and corrected them likewise. That changed their energies by −0.06 eV at +2, 0.00 eV at +1, −0.04 eV at 0, −0.06 eV at −1, +0.01 eV at −2 and +0.04 eV at −3. DD-RSH-CAM wasn't run in that cell, and its energies at those charges are given the same changes. Any other charge takes the change of the nearest one that was repeated.", "As the Fermi level rises through the gap, the defect's charge seems to go from +2 to +1, then 0, then −2, then −3. (+2/+1) lies 0.74 eV above the valence-band top and 7.38 eV below the conduction-band bottom. (+1/0) lies 1.59 eV above the valence-band top and 6.53 eV below the conduction-band bottom. (0/−2) isn't settled, and came out 7.29 eV above the valence-band top and 0.84 eV below the conduction-band bottom. It takes more than one electron at once (negative U), and there the charge −1 lies 0.37 eV higher. (−2/−3) isn't settled, and came out 7.99 eV above the valence-band top and 0.13 eV below the conduction-band bottom.", "Counting from the valence-band top, the study from r²SCAN's energies, in HSE06's gap of 6.6 eV, has (+1/0) at 0.82 eV; (0/−2) at 6.08 eV. That puts (+1/0) 5.80 eV and (0/−2) 0.54 eV below HSE06's conduction-band bottom. Not all of that study's levels are settled.", "At a charge of 0, it has 2 Si at 2.19 Å, where O had 2 Si at 1.61 Å, and lies 0.9 Å off the site. At a charge of +1, with one unpaired electron and 74% of the atoms' spin on one Se, it has 2 Si at 2.28 Å, where O had 2 Si at 1.61 Å, and lies 0.9 Å off the site. At a charge of +2, it has 2 N at 2.30 to 2.37 Å and 2 Si at 2.49 to 2.55 Å, where O had 2 Si at 1.61 Å, and lies 1.3 Å off the site. At a charge of −2, it has 3 Si at 2.40 to 2.92 Å, 3 N at 2.85 to 2.92 Å and 1 O at 2.90 Å, where O had 2 Si at 1.61 Å and 2 N at 2.71 Å, and lies 1.8 Å off the site. At a charge of −3, with one unpaired electron and 52% of the atoms' spin on two Si, it has 4 Si at 2.45 to 2.77 Å, 1 O at 2.65 Å and 2 N at 2.91 Å, where O had 2 Si at 1.61 Å and 2 N at 2.71 Å, and lies 2.1 Å off the site.", "The defect's own relaxation in DD-RSH-CAM gained 0.10 eV at +2, 0.04 eV at +1, 0.03 eV at 0, 0.04 eV at −1, 0.08 eV at −2, 0.20 eV at −3 and 0.21 eV at −4.", "At a charge of +1 the defect can capture an electron from the conduction-band bottom, which frees 6.53 eV. The atoms then move, by 4.8 amu^½ Å in mass-weighted distance, and give 1.06 eV to phonons, so the emission peaks at 5.47 eV. Of that relaxation, 0.30 eV is the correction for the cell's size, mostly for the ions' polarisation beyond it. The motion and its forces are only those within the cell. By the forces that set off that motion, the phonons' mean energy is 68 meV. That makes the band 0.64 eV wide at half its height in the cold, and 0.68 eV at 300 K. The two states' parabolas cross 7.0 eV up, which is the classical barrier to capture without light. Any error in DD-RSH-CAM's gap passes into these energies. Stiff modes rule the phonons' mean energy, and far softer ones the atoms' motion, so that Huang–Rhys factor can't be trusted. This hybrid's light, as it's calculated here, wasn't checked against measurement.", "That near the conduction-band bottom, and at so high a charge, (−2/−3) may not lie in the gap at all, given the error of the correction for the cell's size.", "In the study in r²SCAN, the last hole at a charge of +2 is bound hardly more deeply, if at all, than one that traps itself in the perfect crystal, which gains 0.26 eV with its self-interaction avoided. So it may belong or pass to the host, and that charge may not be stable. In our tests on oxides of Zn, Cd or main-group metals, DD-RSH-CAM's gap was usually wider than the measured one, in nine of them by 0.7 eV on average. So this gap may be too wide, and levels may lie nearer one edge or both than is given.", "At a charge of −3 it has moved so far that it is really an interstitial beside a vacancy."]}, "run_times": ["HSE06 single point, with a search for lower states, in our DFT code (80 atoms): 199 s on 8 vCPUs (AMD EPYC).", "HSE06 relaxation, with a search for lower states, in our DFT code (80 atoms): 94 s on 8 vCPUs (AMD EPYC).", "HSE06 band edges of the host in our DFT code (10 atoms): 11 s on 16 vCPUs (AMD EPYC).", "HSE06 relaxation of the host's own cell in our DFT code (10 atoms): 100 s on 8 vCPUs (Intel Xeon).", "HSE06 band edges of the host in our DFT code (10 atoms): 27 s on 8 vCPUs (Intel Xeon).", "HSE06 relaxation, with a search for lower states, in our DFT code, 7 runs (80 atoms): 13 to 34 s each on one H200.", "DD-RSH-CAM single point, with a search for lower states, in our DFT code (80 atoms): 254 s on 8 vCPUs (AMD EPYC).", "DD-RSH-CAM relaxation, with a search for lower states, in our DFT code (80 atoms): 207 s on 8 vCPUs (AMD EPYC).", "DD-RSH-CAM band edges of the host in our DFT code (10 atoms): 16 s on 16 vCPUs (AMD EPYC).", "DD-RSH-CAM relaxation of the host's own cell in our DFT code (10 atoms): 52 s on 8 vCPUs (AMD EPYC).", "DD-RSH-CAM band edges of the host in our DFT code (10 atoms): 79 s on 8 vCPUs (Intel Xeon).", "DD-RSH-CAM relaxation, with a search for lower states, in our DFT code, 7 runs (80 atoms): 20 to 34 s each on one H200.", "HSE06 single point, with a search for lower states, in our DFT code (80 atoms): 17 s on one H200.", "DD-RSH-CAM single point, with a search for lower states, in our DFT code (80 atoms): 11 s on one H200.", "HSE06 single point of a reference in our DFT code, 2 runs (2 to 3 atoms): 10 to 26 s each on 8 vCPUs (AMD EPYC).", "r²SCAN single point, with a search for lower states, in our DFT code, 4 runs (80 atoms): 32 to 43 s each on 8 vCPUs (AMD EPYC).", "r²SCAN single point of a reference in our DFT code, 2 runs (2 to 3 atoms): 4 to 9 s each on 8 vCPUs (AMD EPYC).", "G₀W₀ of the host in our DFT code (10 atoms): 10 s on 16 vCPUs (AMD EPYC).", "G₀W₀ of a doped supercell in our DFT code (80 atoms): 97 s on 16 vCPUs (Intel Xeon)."]}